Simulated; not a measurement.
{"property": "binding of a point defect to a dislocation", "host": "GaAs", "host_structure": "zinc-blende", "dislocation": "Frank partial of vacancy type", "burgers_vector": "1/3⟨111⟩, 3.27 Å long", "line": "⟨110⟩", "fault_plane": "{111}", "core": "As core", "form": "a bonding that the learned potential proposed, split or spread over 10 Å", "defect": "Si in place of As", "series": ["Substitutes for As, and its vacancy, at the Frank partial of vacancy type (As core) in GaAs, by defect", "Si in place of As at the dislocations of GaAs, by dislocation"], "definition": "The defect's energy in the perfect crystal less that at its best place found at the core, each over the same cell without it, so that a positive value means attraction. The defect is defined by the atoms added and removed, and may take any shape. The main value has the Fermi level 58% of the way up each method's own gap, which is about as near to the middle as the clean cores stay neutral in both r²SCAN and HSE06, and on each side the charge that HSE06 makes stable there, among those found. The cores' own bands keep their filling.", "cell": "A periodic cell of 616 atoms, 16.0 Å long along the line, has two straight dislocations of opposite sign, joined by a ribbon of intrinsic stacking fault. Each lies 18 Å from the nearest other, and the cell was strained to cancel its mean stress, except along the line. The two cores are chemically unlike, and can carry opposite charges, which shifts each one's electrostatic potential. One dislocation takes the defect.", "method": "Plane-wave PAW DFT in our DFT code, at 0 K, with no vibrations or spin–orbit coupling. Every run has a cutoff of 330 eV (the middle of its fade, and below the program's default for many elements), with our DFT code's larger frozen core for As, and Gaussian smearing of 0.01 eV. r²SCAN relaxed the structures, at its own lattice. The values in HSE06 and a dielectric-dependent r²SCAN hybrid (8.6% exact exchange, which is 1/ε∞ in r²SCAN) are single points on those. Each supercell's energy follows our DFT code's search for lower electronic states, magnetic ones included. The reference is a perfect supercell of 576 atoms with the same length along the line. Forces are under 0.02 eV/Å, at the k-point (¼, ¼, ¼). Charged cells have Kumagai and Oba's correction, with r²SCAN's static permittivity (a mean of 13.7), and the two cells are aligned by the potential at the atoms farthest from the cores. A charge counts only where our own test finds its carriers bound to the defect, and not spread through the cell or along a core. A carrier that only a hybrid's own relaxation would trap is missed.", "search": "At the core the learned potential PET-MAD made 69 relaxations, from unlike sites and from random leaps. At each charge of the main search another learned potential relaxed 49 starts. DFT relaxed 46 structures: the lowest of those and some sites picked for their strain or bonding, and at other charges its own lowest and some with a bond opened, and some in or beside the form in which the clean core traps a pair of carriers. The perfect crystal was searched likewise, with 3 in DFT.", "known_errors": "This kind of calculation missed its small check against measurements. In Si, r²SCAN binds neutral O 44% and neutral B 90% more strongly than measured, and neutral Au 53% more weakly, though measurements average over sites. A weaker check of sites, mostly against images of nitride alloys, passed with 9 of 10: in eight cases in GaN, AlN and diamond (four from one experiment) r²SCAN puts the solute on the observed side of the core, as its size alone would, and in GaN it picks the dislocation that gathers more Al, but not the one that gathers more Mg. Binding energies in other hosts, and the charge levels, are unchecked. In 15 repeats, a cell with 1.8 times the atoms changed r²SCAN's binding by 0.025 eV (3%) on average, and by up to 0.08 eV (20%) for a charged dopant in GaAs. In 5, a longer line changed it by 0.016 eV (1%) on average. In 29 random cases, two searches from different seeds, one twice as wide and neither with exchanges of atoms, gave main values within 0.05 eV in 25. For a vacancy and an interstitial in SiC they differed by 0.6 and 0.7 eV (19 and 66%). In 6 cases the energy at some charge differed by over 0.1 eV, so the other charges and the levels are less sure. On 67 bindings in 14 semiconductors, r²SCAN in VASP differed by 0.024 eV (2%) on average, and at most by 0.18 eV (43%), for Cu in InP. That leaves out five in which VASP ended in another spin state, and those in which it gave no value. In 58 tests of r²SCAN, PBEsol and RPBE on small cells, these settings gave forces within 0.5% of those at 600 eV with the default cores.", "doubts": ["A charged defect's binding here includes the electrostatic potential of a charged line, which depends on the distance to the other core, and in a real crystal on its screening.", "Some of these results are doubtful; see the notes after them."], "charge": {"at_the_core": 1, "in_the_perfect_crystal": -1}, "binding_energy_eV": {"r²SCAN": 0.83, "HSE06": 0.88, "dielectric-dependent r²SCAN hybrid": 0.8}, "agreement": "All find attraction. They span 0.08 eV, or 10% of their mean size.", "by_charge": {"+3": {"r²SCAN at the core": "2 As + 3 Ga at 2.46–2.91 Å, 0.0 μB, but not stable while the clean core is neutral, so the core itself may hold these carriers", "r²SCAN in the perfect crystal": "not calculated"}, "+2": {"r²SCAN at the core": "3 Ga + 2 As at 2.45–2.58 Å, 1.0 μB, but not stable while the clean core is neutral, so the core itself may hold these carriers", "r²SCAN in the perfect crystal": "not calculated"}, "+1": {"r²SCAN at the core": "3 Ga + 1 As at 2.36–2.45 Å, 0.0 μB", "r²SCAN in the perfect crystal": "leaves holes in a band"}, "0": {"r²SCAN at the core": "3 Ga + 1 As at 2.37–2.47 Å, 1.0 μB", "r²SCAN in the perfect crystal": "leaves holes in a band"}, "−1": {"r²SCAN at the core": "3 Ga + 1 As at 2.40–2.48 Å, 0.0 μB", "r²SCAN in the perfect crystal": "4 Ga at 2.37 Å, 0.0 μB", "binding_eV": {"r²SCAN": 0.55, "HSE06": 0.58}}}, "charge_levels": {"about": "Transitions between the charges that count, in eV above the perfect crystal's valence edge, so with no shallow, hydrogen-like ones. HSE06 has only the charges that r²SCAN makes stable, or nearly so, in or near its gap, at the core or in the crystal. The core's are given only within the window in which the clean core stays neutral, as judged by the clean array's bands and by opening or forming a bond to trap two carriers, with like trials of one. Here it's narrowed by a deeper trap, which separate runs found by relaxing a guest's charged form without the guest.", "r²SCAN": {"crystal's_gap": 0.96, "in_the_perfect_crystal": "none found", "window": [0.5, 0.77], "at_the_core": {"+1/−1": 0.69}, "binding_eV_with_the_Fermi_level_at_the_window's_ends": [0.93, 0.55]}, "HSE06": {"crystal's_gap": 1.36, "in_the_perfect_crystal": "none found", "window": [0.74, 1.06], "at_the_core": {"+1/−1": 0.94}, "binding_eV_with_the_Fermi_level_at_the_window's_ends": [0.98, 0.58]}}, "by_place": {"about": "r²SCAN's binding at each unlike place that it relaxed, with the charge −1 there and in the perfect crystal.", "columns": ["x from the core's middle (Å)", "y", "the clean site's volume (% over the crystal's)", "nearest atoms", "binding (eV)"], "rows": [[-1.1, -3.9, 13.4, "3 Ga + 1 As at 2.40–2.48 Å", 0.55], [-1.1, -4.0, 12.9, "3 Ga + 1 As at 2.39–2.48 Å", 0.53], [-1.0, 5.1, -2.9, "3 Ga + 1 As at 2.38–2.50 Å", 0.49], [0.1, 2.0, -2.3, "3 Ga + 1 As at 2.36–2.46 Å", 0.45], [0.0, 2.0, -2.3, "3 Ga + 1 As at 2.36–2.49 Å", 0.34], [-2.9, 0.1, 13.5, "4 Ga at 2.38–2.52 Å", 0.22], [1.2, -1.1, 12.4, "3 Ga + 1 As at 2.40–2.44 Å", 0.13], [-9.4, -9.8, 0.1, "4 Ga at 2.37–2.38 Å", 0.06, "between the dislocations"], [0.6, 0.7, 13.4, "3 Ga + 1 As at 2.39–2.44 Å", 0.0], [0.5, 0.9, -2.3, "3 Ga + 2 As at 2.40–2.80 Å", -0.1], [3.7, 1.8, -6.0, "4 Ga at 2.32–2.35 Å", -0.25]]}, "structures_in_r²SCAN": {"about": "Of the main states. Atoms are given in Å from the guest, with z along the line, and at the core y normal to {111}. The crystal's nearest neighbours are 2.45 Å apart. A Löwdin charge depends on its basis, and suits only a comparison of the two places.", "clean_core": {"period_ang": 8.02, "in_8.02_ang_of_line": {"rings_of_3_4_5_or_7_atoms": {"5": 7, "7": 7}, "atoms_without_their_four_usual_neighbours": {"As bonded to 1 As and 2 Ga": 1, "As bonded to 1 As and 3 Ga": 5, "As bonded to 3 Ga": 1}}, "shortest_and_longest_bonds_ang": {"Ga–As": [2.4, 2.64], "As–As": [2.52, 2.53]}, "least_and_greatest_bond_angle_deg": [88, 135]}, "at_the_core": {"ang_from_the_core's_middle": 5.3, "side": "away from the extra half-plane (stretched)", "clean_site's_Voronoi_volume_percent_over_the_crystal's": -2.9, "clean_site's_neighbours": {"Ga": 4}, "electron's_potential_energy_at_the_clean_site_over_the_far_atoms'_eV": 0.15, "nearest_atoms": "3 Ga + 1 As at 2.36–2.45 Å", "ang_off_its_site": 1.24, "host_atoms_that_moved_over_0.3_bonds": 3, "Lowdin_charge_e": 0.07, "moment_added_to_the_cell_muB": 0.0, "charge_correction_eV": 0.04, "atoms": ["Si 0.00 0.00 0.00", "Ga -0.53 -1.72 -1.53", "Ga 2.31 0.50 0.54", "Ga -1.00 -0.24 2.20", "As -0.71 2.04 -1.15", "Ga -2.09 2.83 0.68", "As -0.92 2.20 2.68", "As 3.54 -0.30 -1.38", "As 2.53 2.90 0.68", "As -3.04 -2.04 -1.41", "As 1.02 -3.62 -1.13", "As 0.39 -1.16 -3.76", "Ga 1.29 3.51 -1.30", "Ga 2.40 0.33 -3.43", "As 0.29 -0.95 4.16", "As 3.55 -0.24 2.53", "Ga -4.22 -1.06 0.60", "As -3.04 -1.81 2.61"]}, "in_the_perfect_crystal": {"nearest_atoms": "4 Ga at 2.37 Å", "ang_off_its_site": 0.0, "host_atoms_that_moved_over_0.3_bonds": 0, "Lowdin_charge_e": -0.07, "moment_added_to_the_cell_muB": 0.0, "charge_correction_eV": 0.05, "atoms": ["Si 0.00 0.00 0.00", "Ga -1.12 0.79 -1.94", "Ga -1.12 0.79 1.94", "Ga 0.00 -2.37 0.00", "Ga 2.24 0.79 0.00", "As -0.01 0.01 4.00", "As 1.15 -3.28 1.99", "As -0.01 0.01 -4.00", "As 3.47 0.01 1.99", "As 2.32 3.26 0.00", "As -1.16 3.26 2.01", "As -2.30 -3.28 0.00", "As 1.15 -3.28 -1.99", "As -3.46 0.01 2.01", "As -3.46 0.01 -2.01", "As 3.47 0.01 -1.99", "As -1.16 3.26 -2.01"]}}, "notes_on_the_results": {"doubts": ["With the guest replaced by As again, the dislocation relaxed up to 0.13 eV below the clean cell in r²SCAN. In every method such a fall is taken off the binding of each state whose core has changed in that way, which for the main one is 0.13 eV in r²SCAN, 0.16 eV in HSE06 and 0.14 eV in the dielectric-dependent r²SCAN hybrid. A state that is only about halfway there is unsure by the whole fall, and a level includes any difference between its two charges' falls."]}, "run_times": ["r²SCAN relaxation of the host alone in the dipole's cell, with a search for lower electronic states, in our DFT code (616 atoms): 56 s on one H200.", "a search of a defect's sites and shapes, with the learned potential PET-MAD, 2 runs (576 to 616 atoms): 222 to 263 s each on 16 vCPUs (AMD EPYC).", "r²SCAN relaxation of the defect in the dipole's cell, with a search for lower electronic states, in our DFT code, 16 runs (616 atoms): 51 to 162 s each on one H200.", "r²SCAN relaxation of the defect in the dipole's cell, with a search for lower electronic states, in our DFT code, 30 runs (616 atoms): 56 to 242 s each on one H100.", "relaxations with a learned potential, and not DFT, 8 runs (576 to 616 atoms): 4 to 28 s each on one shared H100.", "r²SCAN relaxation of the host after the guest has left, in the dipole's cell, with a search for lower electronic states, in our DFT code, 8 runs (616 atoms): 59 to 88 s each on one H100.", "HSE06 single point of the defect in the dipole's cell, with a search for lower electronic states, in our DFT code, 3 runs (616 atoms): 114 to 129 s each on one H100.", "HSE06 single point of the host alone in the dipole's cell, with a search for lower electronic states, in our DFT code (616 atoms): 108 s on one H200.", "HSE06 single point of the host after the guest has left, in the dipole's cell, with a search for lower electronic states, in our DFT code (616 atoms): 118 s on one H100.", "HSE06 single point of the defect in the dipole's cell, with a search for lower electronic states, in our DFT code (616 atoms): 104 s on one H200.", "r²SCAN relaxation of carriers that the clean core traps, in the dipole's cell, with a search for lower electronic states, in our DFT code, 2 runs (616 atoms): 76 to 83 s each on one H200.", "HSE06 single point of carriers that the clean core traps, in the dipole's cell, with a search for lower electronic states, in our DFT code (616 atoms): 102 s on one H200.", "r²SCAN relaxation of carriers that the clean core traps, in the dipole's cell, with a search for lower electronic states, in our DFT code, 6 runs (616 atoms): 65 to 167 s each on one H100.", "HSE06 single point of carriers that the clean core traps, in the dipole's cell, with a search for lower electronic states, in our DFT code, 2 runs (616 atoms): 119 to 142 s each on one H100.", "dielectric-dependent r²SCAN hybrid single point of the defect in the dipole's cell, with a search for lower electronic states, in our DFT code (616 atoms): 153 s on one H100.", "dielectric-dependent r²SCAN hybrid single point of the host alone in the dipole's cell, with a search for lower electronic states, in our DFT code (616 atoms): 134 s on one H200.", "dielectric-dependent r²SCAN hybrid single point of the host after the guest has left, in the dipole's cell, with a search for lower electronic states, in our DFT code (616 atoms): 158 s on one H100.", "r²SCAN relaxation of the host alone in the perfect supercell, with a search for lower electronic states, in our DFT code (576 atoms): 41 s on one H100.", "r²SCAN relaxation of the defect in the perfect supercell, with a search for lower electronic states, in our DFT code, 2 runs (576 atoms): 43 to 92 s each on one H200.", "r²SCAN relaxation of the defect in the perfect supercell, with a search for lower electronic states, in our DFT code (576 atoms): 58 s on one H100.", "HSE06 single point of the defect in the perfect supercell, with a search for lower electronic states, in our DFT code (576 atoms): 86 s on one H200.", "HSE06 single point of the host alone in the perfect supercell, with a search for lower electronic states, in our DFT code (576 atoms): 87 s on one H200.", "dielectric-dependent r²SCAN hybrid single point of the defect in the perfect supercell, with a search for lower electronic states, in our DFT code (576 atoms): 121 s on one H200.", "dielectric-dependent r²SCAN hybrid single point of the host alone in the perfect supercell, with a search for lower electronic states, in our DFT code (576 atoms): 114 s on one H200."]}